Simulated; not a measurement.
{"formula": "ZrAl8C7", "space_group": "R-3m", "property": "barrier to an atom's migration", "of": {"atom": "Al", "mechanism": "vacancy", "path": "the easiest"}, "method": {"name": "r²SCAN in a supercell, on paths from nudged elastic bands in the learned potential PET-MAD", "program": "The DFT code, with UPET 0.3.1 and ASE 3.30 for the paths", "known_error": "For vacancies in eight pure metals in our tests, plain r²SCAN missed measured barriers by 0.12 eV on average."}, "notes": ["The barrier is the least energy, above the lowest form of one isolated vacancy, at which the hops that were found join into an endless path. The energy to make the vacancy, its binding to other defects, and zero-point motion are left out.", "The supercell has 112 atoms and repeats every 8.8 Å, with the crystal's lattice held. The vacancy is neutral, since the crystal comes out as a metal. If the real one has a gap, its vacancy may be charged, and have another barrier.", "The potential's own figures and the size corrections come from structures that the learned potential PET-MAD relaxed and DFT didn't. The potential was trained on r²SCAN.", "Only hops between Al's own sites were tried, though in an alloy a path through another element's may be lower.", "Each energy has its own size correction, for the strain between the defect and its periodic copies, which the potential finds in a cell of 224 atoms. The nearest copies lie hardly farther off in the larger cell, so it shows only part of the strain.", "An element's sites are numbered in the order in which the structure lists them.", "The search follows a limited number of forms and hops, and can miss a lower path.", "Fixed settings of the search for hops, unless a run says otherwise: BFGS relaxes the defect's forms to 0.015 eV/Å or for 150 steps, whichever comes first. Each hop is first relaxed halfway along, in up to 5 of the roomiest ways past the atoms in between. Only hops that may bear on a barrier, and a few more, get a band, by one of those ways. Another way gets one only if its middle lies below that band's top, so a lower way can be missed. A band starts with 5 to 9 images between its ends, and has springs of 1 eV/Å² and the improved tangent. FIRE moves it to 0.3 eV/Å or for 25 steps, and then, with its top image climbing and looser limits for the others, to 0.04 eV/Å or for 80 steps. A band that passes a resting place is split there. A top image that hasn't settled is then moved on its own, by BFGS. A hop is given up if its ends relax to other places, if over 0.12 eV/Å is left on its top image, or if an atom jumps over 2.2 Å between images. In a larger cell BFGS relaxes each form and saddle to 0.01 eV/Å or for 110 steps, with a saddle kept from moving along its band. Any band still running 120 minutes into the search is stopped, and so is any relaxation at 180 minutes.", "Fixed settings of DFT's correction of a hop: it takes up to 10 quasi-Newton steps, which start from the potential's force constants and move no atom over 0.2 Å. They end once the next is predicted to change the energy by under 0.02 eV, or 0.06 after the last that is allowed, and that change is added. A saddle whose first forces reach 0.15 eV/Å (rms) is also tested by a step off it, if any step is left."], "caution": "The crystal's structure or ground state is in some doubt; see the notes after the results.", "values": {"barrier_eV": 1.32, "path_crosses_the_crystal": "in the ab plane", "hops_calculated_in_DFT": [{"between": "Al1 and Al1", "length_Å": 3.34, "direction": "along a", "saddle_above_the_lowest_form_eV": 1.32}], "neighbours_of_the_moving_atom": {"at_the_limiting_saddle": "2 C at 1.94 to 1.99 Å and 4 Al at 2.47 to 2.84 Å", "nearest_other_atom_there": "C at 2.48 Å", "nearest_C_there_had_they_not_moved": "1.89 to 1.95 Å", "nearest_C_when_it_is_on_its_lattice_site": "4 at 1.91 to 2.17 Å"}, "size_correction_in_the_barrier_eV": -0.02, "by_the_learned_potential_alone": {"barrier_eV": 1.2, "energies_along_the_limiting_hop_without_size_correction_eV": [0.0, 0.36, 0.93, 1.18, 1.05, 1.22, 0.98, 0.39, 0.0], "limiting_hop_bows_by_Å": 0.6}}, "structure": {"cell": {"a": 3.343, "c": 57.826}, "sites": [["Zr", "3a", 0, 0, 0], ["Al", "6c", 0, 0, 0.1839], ["Al", "6c", 0, 0, 0.2544], ["Al", "6c", 0, 0, 0.3733], ["Al", "6c", 0, 0, 0.4438], ["C", "3b", 0, 0, 0.5], ["C", "6c", 0, 0, 0.217], ["C", "6c", 0, 0, 0.3095], ["C", "6c", 0, 0, 0.4066]], "relaxed_in": "r²SCAN", "starting_structure": "a calculated one from the Materials Cloud three-dimensional crystals database, as copied in the data set Massive Atomic Diversity"}, "ground_state": {"method": "r²SCAN", "program": "dft", "energy_above_hull_meV_per_atom": 11, "magnetic_order": "none"}, "notes_on_the_results": {"notes": ["As the potential relaxes it, without DFT, the vacancy is lowest at Al1. It is 0.83 eV higher at Al3, 2.23 eV higher at Al2 and 2.33 eV higher at Al4.", "In the potential, and before any correction for the cell's size, the limiting hop has a resting place on the way, 0.18 eV below the saddle.", "On the potential's vacancy and saddle, r²SCAN found forces of 0.16 eV/Å (rms). Relaxing them in r²SCAN moved atoms by up to 0.09 Å. That took 1 step for the vacancy and 1 step for the saddle.", "Of 17 candidate hops, the potential has a finished band for 1. Those with no finished band include one from Al3 to Al3, of 3.34 Å along a, whose roughly relaxed middle lies at 2.03 eV.", "No barrier is given for all three directions, since the search in the learned potential found no path in all three directions among the hops of up to 6.3 Å that it screened. It dropped 7 of those, for lying over about 5 eV halfway or for sliding to another resting place. Longer hops weren't tried.", "In the supercell the potential has 1.22 eV for the saddle that limits its own easiest path, and on the same structures, with no atom moved, a second potential, PET-OMat, has 1.31 eV.", "The remaining notes are on the crystal's structure and ground state.", "The ground state's bands, in r²SCAN, touch or overlap only slightly, and that functional can close a real gap."]}, "run_times": {"this_property": ["The learned potential PET-MAD, relaxations and nudged elastic bands for a vacancy's hops, then single points of the smaller cell in PET-OMat (111 atoms, at least 1 path, minima and saddles relaxed again with 223 atoms): 5.0 min on 16 vCPUs (Intel Xeon).", "The learned potential PET-MAD, finite-difference Hessian to precondition DFT's steps, 2 runs (111 atoms): 1.8 to 1.9 min each on 4 vCPUs (Intel Xeon).", "r²SCAN single point, 5 runs (111 atoms, 49 k-points): 48 s to 3.3 min each on 16 vCPUs (AMD EPYC), summing to 8.7 min.", "Together these used 3.9 vCPU-hours."]}}